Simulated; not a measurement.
{"material": "amorphous Zn₀.₆Hf₀.₄O₁.₄ on GaN", "family": "amorphous insulators on GaN and silicon carbide", "design": {"channel": "GaN", "host": "Zn", "guest": "Hf", "share": 0.4, "nitrogen": 0}, "what": "one cell of amorphous Zn₀.₆Hf₀.₄O₁.₄", "formula": "Hf20Zn30O70", "method": "Quenched from the melt with the learned potential PET-MAD, which also gave the vibrations, and relaxed with its cell in r²SCAN (our DFT code). The gap with vibrations is from one snapshot, so its difference from the gap at rest is noisy. A gap is at Γ. It passes over one filled level for every 20 anions, and up to as many empty ones that are spread over fewer than ten atoms. The optical permittivity is from r²SCAN in VASP.", "check_against_measurements": {"summary": "Barriers for holes were compared with 18 photoemission values from three groups, mostly of simple oxides on GaN. A change of insulator within one group's values was 0.63 eV off, against 1.03 eV for predicting no change, but among the metal oxides alone it was hardly better than predicting no change. Barriers for electrons failed the same check (1.6 eV off, no better than no change), and oxynitrides, the interface's own dipole and the other properties are unchecked.", "properties": {"barrier for holes": {"bar": "missed, with an error in a change of 0.63 eV, where 0.5 was allowed and predicting no change gives 1.03", "least_change_taken_as_resolved": "0.65 eV"}}, "failed": {"barrier for electrons": "an error in a change of 1.63 eV, against a bar of 0.50 and 1.60 for predicting no change"}}, "known_limit": "Against 12 measured cases on GaN and SiC, ten of this method's conduction edges were within about 0.8 eV, as often high as low. MgO's was about 3 eV too low, and that of an oxide of Al and Ti 1.5 eV too high. So a change in the barrier for electrons between insulators was no better than predicting none.", "caveats": ["By our own rule, a cell is partly crystallised if its cations' strongest Bragg peak is over half a perfect crystal's. Glassy ones have 0.15 to 0.4 of it, and some lie between.", "The hybrid's gaps of these glasses can miss those of real films by about 2 eV either way. Silica's is 9.9 eV against a measured 8.9 (Afanas'ev and Stesmans, 2000), and MgO's barriers on GaN are 2.3 eV for holes and 0.1 for electrons, against a measured 1.2 and 2.8 (Supardan and colleagues, 2019)."], "quench_ps": 15.0, "partly_crystallised": false, "density_g_cm3": 7.321, "optical_permittivity_zz": 3.998, "gap_ev": {"r2scan": 2.665, "hse06": 3.835, "dielectric_dependent_pbe0": 4.576, "dielectric_dependent_pbe0_with_vibrations": 4.462}, "cations": {"Hf": {"anions_around": 6.15, "median_bond_angstrom": 2.106}, "Zn": {"anions_around": 4.2, "median_bond_angstrom": 1.991}}, "largest_force_left_ev_angstrom": 0.049, "structure_from_learned_potential": {"lattice_angstrom": [[11.467, 0.0, 0.0], [0.0, 11.467, 0.0], [0.0, 0.0, 11.467]], "sites_fractional": [["Hf", 0.8927, 0.5609, 0.8877], ["O", 0.4222, 0.8421, 0.7422], ["Hf", 0.7386, 0.6149, 0.1989], ["O", 0.4306, 0.3476, 0.7412], ["O", 0.5817, 0.6876, 0.2543], ["O", 0.4467, 0.5435, 0.5948], ["O", 0.1276, 0.5603, 0.1573], ["Zn", 0.1193, 0.2441, 0.2497], ["O", 0.2921, 0.2037, 0.8685], ["Hf", 0.6469, 0.8761, 0.4634], ["O", 0.4505, 0.2519, 0.0193], ["Zn", 0.5473, 0.8331, 0.8639], ["O", 0.1139, 0.2404, 0.6933], ["O", 0.9244, 0.6483, 0.1724], ["Zn", 0.3844, 0.955, 0.389], ["O", 0.6791, 0.2013, 0.9478], ["O", 0.8256, 0.5171, 0.3167], ["O", 0.0001, 0.3627, 0.2273], ["O", 0.7299, 0.7911, 0.1257], ["O", 0.5935, 0.6823, 0.7751], ["O", 0.5343, 0.3368, 0.4524], ["O", 0.545, 0.44, 0.9388], ["O", 0.7741, 0.2205, 0.386], ["O", 0.201, 0.5883, 0.6083], ["O", 0.3197, 0.0689, 0.127], ["Hf", 0.0621, 0.7212, 0.0928], ["Zn", 0.1835, 0.7763, 0.431], ["O", 0.2796, 0.2961, 0.2465], ["Hf", 0.7893, 0.1674, 0.5539], ["Hf", 0.621, 0.3248, 0.0617], ["Zn", 0.4341, 0.6762, 0.3251], ["Zn", 0.1454, 0.4838, 0.0086], ["Zn", 0.4289, 0.9998, 0.6717], ["O", 0.4722, 0.8887, 0.517], ["Zn", 0.4091, 0.1884, 0.2069], ["O", 0.7829, 0.294, 0.1411], ["Zn", 0.9238, 0.3342, 0.0797], ["Zn", 0.2872, 0.8184, 0.8537], ["O", 0.1385, 0.1851, 0.4229], ["O", 0.8015, 0.0926, 0.7249], ["O", 0.6051, 0.7177, 0.5465], ["Hf", 0.057, 0.0267, 0.393], ["Hf", 0.4133, 0.0826, 0.9655], ["O", 0.6645, 0.0448, 0.5125], ["Zn", 0.5455, 0.4118, 0.304], ["O", 0.1767, 0.4956, 0.3659], ["O", 0.9539, 0.0982, 0.5288], ["O", 0.5715, 0.2401, 0.2113], ["Zn", 0.7748, 0.9335, 0.7387], ["O", 0.3188, 0.6494, 0.8431], ["Hf", 0.0129, 0.5323, 0.3037], ["O", 0.9783, 0.4278, 0.4641], ["O", 0.7815, 0.8438, 0.5992], ["O", 0.6313, 0.4723, 0.1732], ["Hf", 0.2957, 0.5088, 0.488], ["Hf", 0.3803, 0.3749, 0.9112], ["Zn", 0.3609, 0.6464, 0.0113], ["Zn", 0.9646, 0.9876, 0.1243], ["Zn", 0.1363, 0.9293, 0.6611], ["Hf", 0.2545, 0.9121, 0.1621], ["O", 0.7029, 0.5004, 0.5748], ["O", 0.335, 0.7051, 0.4655], ["Zn", 0.0661, 0.3546, 0.8015], ["Zn", 0.6051, 0.5946, 0.9256], ["Hf", 0.8829, 0.4661, 0.6066], ["O", 0.8931, 0.2947, 0.6362], ["O", 0.6556, 0.2583, 0.6458], ["O", 0.6184, 0.9318, 0.2979], ["O", 0.1396, 0.7863, 0.7603], ["O", 0.763, 0.5877, 0.0077], ["O", 0.4288, 0.151, 0.5948], ["O", 0.7011, 0.9083, 0.8856], ["O", 0.4155, 0.1157, 0.3637], ["O", 0.7977, 0.0333, 0.1367], ["O", 0.0432, 0.0961, 0.2271], ["O", 0.0691, 0.8808, 0.5197], ["O", 0.3259, 0.4832, 0.049], ["O", 0.211, 0.4387, 0.8516], ["Zn", 0.8354, 0.3521, 0.31], ["Zn", 0.9975, 0.8382, 0.8402], ["O", 0.8566, 0.7288, 0.8134], ["Zn", 0.7247, 0.1526, 0.2364], ["Zn", 0.3026, 0.2322, 0.4125], ["Zn", 0.7969, 0.7945, 0.9723], ["O", 0.0364, 0.002, 0.7961], ["O", 0.0419, 0.6939, 0.3806], ["Zn", 0.5417, 0.1608, 0.4671], ["Zn", 0.9741, 0.1286, 0.7044], ["O", 0.8902, 0.6443, 0.5764], ["O", 0.4055, 0.5108, 0.332], ["O", 0.3961, 0.836, 0.2401], ["O", 0.2429, 0.7587, 0.0668], ["O", 0.5125, 0.7304, 0.0067], ["O", 0.9567, 0.8514, 0.0039], ["O", 0.2825, 0.3417, 0.5438], ["O", 0.9129, 0.9326, 0.3579], ["O", 0.0056, 0.5057, 0.7383], ["Hf", 0.304, 0.227, 0.6819], ["Hf", 0.9178, 0.7824, 0.4675], ["O", 0.2809, 0.9589, 0.9427], ["O", 0.7696, 0.7636, 0.376], ["Zn", 0.6954, 0.0409, 0.9992], ["O", 0.9834, 0.4043, 0.948], ["Hf", 0.1652, 0.6048, 0.7709], ["O", 0.0571, 0.6353, 0.9307], ["Hf", 0.4485, 0.7205, 0.6129], ["Hf", 0.7329, 0.6681, 0.6668], ["Zn", 0.279, 0.4647, 0.2194], ["Hf", 0.5598, 0.4005, 0.6079], ["O", 0.2554, 0.043, 0.6878], ["O", 0.7825, 0.5176, 0.7667], ["O", 0.2185, 0.9351, 0.3497], ["O", 0.5072, 0.0633, 0.8176], ["O", 0.0858, 0.872, 0.1798], ["Hf", 0.557, 0.836, 0.1549], ["Zn", 0.1836, 0.0646, 0.8485], ["O", 0.5347, 0.9812, 0.0498], ["Zn", 0.7889, 0.8981, 0.2496], ["Zn", 0.0542, 0.2864, 0.5275], ["Zn", 0.6442, 0.1673, 0.7868]]}, "structure_after_r2scan": {"lattice_angstrom": [[11.606, 0.107, 0.117], [0.107, 11.351, 0.016], [0.117, 0.016, 11.454]], "sites_fractional": [["Hf", 0.898, 0.5669, 0.8879], ["O", 0.4182, 0.8299, 0.7314], ["Hf", 0.7396, 0.6177, 0.2066], ["O", 0.4297, 0.3514, 0.7389], ["O", 0.5822, 0.6959, 0.2628], ["O", 0.4501, 0.5439, 0.5805], ["O", 0.1258, 0.5551, 0.1626], ["Zn", 0.1202, 0.2432, 0.2448], ["O", 0.2987, 0.2004, 0.867], ["Hf", 0.6442, 0.8734, 0.4608], ["O", 0.454, 0.2519, 0.015], ["Zn", 0.5505, 0.8458, 0.8575], ["O", 0.1161, 0.2407, 0.6916], ["O", 0.9235, 0.6457, 0.1766], ["Zn", 0.3797, 0.958, 0.3801], ["O", 0.6787, 0.2038, 0.9414], ["O", 0.8233, 0.5127, 0.3204], ["O", 0.9963, 0.3594, 0.2265], ["O", 0.7293, 0.7929, 0.1284], ["O", 0.6153, 0.6941, 0.794], ["O", 0.5393, 0.3364, 0.4514], ["O", 0.5442, 0.4467, 0.9396], ["O", 0.7709, 0.2144, 0.3865], ["O", 0.2223, 0.5981, 0.6129], ["O", 0.3198, 0.0711, 0.1262], ["Hf", 0.0606, 0.7203, 0.0999], ["Zn", 0.176, 0.7762, 0.4223], ["O", 0.2767, 0.2954, 0.2424], ["Hf", 0.7855, 0.1614, 0.5553], ["Hf", 0.6221, 0.3278, 0.0583], ["Zn", 0.4277, 0.6755, 0.3083], ["Zn", 0.1458, 0.4845, 0.0091], ["Zn", 0.4261, 0.9925, 0.67], ["O", 0.4675, 0.8866, 0.5031], ["Zn", 0.4106, 0.1897, 0.2042], ["O", 0.7796, 0.2952, 0.1388], ["Zn", 0.9208, 0.3356, 0.0791], ["Zn", 0.2914, 0.8168, 0.85], ["O", 0.1386, 0.1814, 0.4178], ["O", 0.8001, 0.0789, 0.7211], ["O", 0.6, 0.7188, 0.5524], ["Hf", 0.0536, 0.0264, 0.3884], ["Hf", 0.4128, 0.0812, 0.9679], ["O", 0.6612, 0.0412, 0.515], ["Zn", 0.5454, 0.4106, 0.3006], ["O", 0.1706, 0.4916, 0.3737], ["O", 0.9561, 0.1048, 0.5283], ["O", 0.5688, 0.2458, 0.2089], ["Zn", 0.7843, 0.9169, 0.745], ["O", 0.3166, 0.6454, 0.8507], ["Hf", 0.0089, 0.5266, 0.3084], ["O", 0.9727, 0.4179, 0.4655], ["O", 0.7777, 0.8402, 0.5958], ["O", 0.6319, 0.4795, 0.171], ["Hf", 0.2965, 0.5064, 0.4823], ["Hf", 0.3839, 0.3789, 0.911], ["Zn", 0.3636, 0.6494, 0.0156], ["Zn", 0.9632, 0.9899, 0.1225], ["Zn", 0.1343, 0.9329, 0.6577], ["Hf", 0.2497, 0.9131, 0.1587], ["O", 0.7024, 0.497, 0.5838], ["O", 0.3274, 0.7057, 0.4482], ["Zn", 0.0707, 0.3553, 0.8031], ["Zn", 0.6093, 0.6025, 0.9385], ["Hf", 0.8845, 0.4625, 0.6137], ["O", 0.8865, 0.2891, 0.6474], ["O", 0.6532, 0.2525, 0.6474], ["O", 0.6212, 0.9396, 0.2976], ["O", 0.1428, 0.79, 0.7616], ["O", 0.7687, 0.5922, 0.0095], ["O", 0.433, 0.1476, 0.6022], ["O", 0.7066, 0.9104, 0.8933], ["O", 0.4161, 0.1193, 0.3633], ["O", 0.7989, 0.036, 0.1373], ["O", 0.0433, 0.0967, 0.2218], ["O", 0.0643, 0.8809, 0.5196], ["O", 0.324, 0.4839, 0.0485], ["O", 0.2132, 0.4361, 0.8518], ["Zn", 0.8347, 0.3462, 0.3115], ["Zn", 0.0034, 0.8449, 0.8456], ["O", 0.8684, 0.7368, 0.813], ["Zn", 0.719, 0.1522, 0.2379], ["Zn", 0.297, 0.2323, 0.4071], ["Zn", 0.8003, 0.794, 0.9754], ["O", 0.0388, 0.0105, 0.8006], ["O", 0.0377, 0.693, 0.3779], ["Zn", 0.539, 0.1591, 0.4678], ["Zn", 0.9674, 0.1338, 0.71], ["O", 0.8872, 0.6399, 0.5728], ["O", 0.4011, 0.5085, 0.3239], ["O", 0.3955, 0.8431, 0.2335], ["O", 0.2398, 0.7536, 0.0769], ["O", 0.5087, 0.7402, 0.0109], ["O", 0.9581, 0.8518, 0.009], ["O", 0.2877, 0.3394, 0.541], ["O", 0.9069, 0.9375, 0.3623], ["O", 0.0128, 0.5085, 0.7355], ["Hf", 0.3046, 0.2282, 0.682], ["Hf", 0.9145, 0.7829, 0.4692], ["O", 0.2819, 0.9548, 0.9467], ["O", 0.7717, 0.7612, 0.3728], ["Zn", 0.7003, 0.045, 0.0011], ["O", 0.9878, 0.4066, 0.9498], ["Hf", 0.1693, 0.6067, 0.7733], ["O", 0.0607, 0.6372, 0.9348], ["Hf", 0.4341, 0.7221, 0.5913], ["Hf", 0.7282, 0.6662, 0.6651], ["Zn", 0.2731, 0.4656, 0.2179], ["Hf", 0.5596, 0.399, 0.6073], ["O", 0.2558, 0.0408, 0.6864], ["O", 0.7912, 0.5207, 0.7698], ["O", 0.2153, 0.9364, 0.3468], ["O", 0.5097, 0.0357, 0.8211], ["O", 0.0829, 0.8726, 0.1851], ["Hf", 0.5592, 0.844, 0.1553], ["Zn", 0.1873, 0.0636, 0.8485], ["O", 0.5394, 0.9952, 0.0584], ["Zn", 0.7903, 0.9, 0.2498], ["Zn", 0.0488, 0.2751, 0.5282], ["Zn", 0.6442, 0.1519, 0.7851]]}, "run_times": ["r²SCAN and HSE06 on the channel's crystal in our DFT code (4 atoms): 11 s on 16 vCPUs (Intel Xeon).", "melt, quench and vibrations of the glass with PET-MAD, 6 runs (120 atoms): 1,424 to 3,411 s each on 4 vCPUs (AMD EPYC, Intel Xeon).", "r²SCAN relaxation of the glass in our DFT code, 6 runs (120 atoms): 256 to 557 s each on 16 vCPUs (AMD EPYC, Intel Xeon).", "levels of the glass in our DFT code, once with HSE06 and twice with dielectric-dependent PBE0, 6 runs (120 atoms): 662 to 1,218 s each on 16 vCPUs (AMD EPYC, Intel Xeon).", "melt and quench of the insulator on the channel with PET-MAD, 10 runs (297 atoms): 763 to 1,888 s each on 16 vCPUs (AMD EPYC, Intel Xeon).", "r²SCAN relaxation of the stack in our DFT code, 10 runs (387 atoms): 514 to 1,544 s each on 16 vCPUs (AMD EPYC, Intel Xeon)."]}